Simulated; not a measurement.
{"formula": "CaMnSi2O6", "space_group": "C2/c", "property": "orbital make-up of the electronic states", "method": {"name": "r²SCAN+U (U = 1.7 eV on Mn), with Löwdin's projections of the states", "program": "our DFT code", "known_error": "In our tests on eleven compounds of Cr to Ni, VASP's U, which acts on other orbitals than our DFT code's, gave the d states 1 to 9 points more of the valence edge, in one made the lowest empty state another band's, and moved the d states' centre up by up to 0.4 eV and the anion's p down by up to 0.6 in the five where those were compared, while another choice of orbitals often changes a share by 10 to 60% of itself."}, "notes": ["Our DFT code projects the states on free atoms' orbitals, made orthogonal by Löwdin's method, and our own script averages over energy, so counts and shares are approximate.", "A shell's centre is the mean energy of the middle 80% of its filled states, over all its element's atoms, and its marks are the means around their 10% and 90% points. Its count includes its share of the bonds, so a formally empty shell has one too.", "What a shell has below the lowest energy that is counted, as in the 2s bands of N, O and F, is left out, so its count can be short.", "Energies are from the valence-band top, and states are counted down to −12 eV. A shell may have gaps between its marks, so its centre is a mean and needn't be a level. Weight in a distant band can pull a mark far out, and the centre too.", "The U lowers the filled states of the shell that it acts on and raises the empty ones, so these figures depend on its size.", "The shares of the highest filled and the lowest empty state are means over any states that are degenerate with them. Those within 0.3 eV can differ, since a flatter band nearby can outweigh that state.", "The empty d shell of Ca is projected on for the shares, and not for the counts.", "The d shell of Ca is wide enough to take in part of the neighbours' states, so its weight in the filled states can be too high.", "The remaining notes are on the crystal's structure and ground state.", "In our tests on oxides of divalent Mn or Ni, the gap in r²SCAN with a U was mostly too narrow, by up to 1.8 eV.", "r²SCAN+U can choose the wrong magnetic order, or give one to a crystal that really has none."], "caution": "Some of these results are doubtful; see the notes after them.", "structure": {"cell": {"a": 9.952, "b": 9.127, "c": 5.287, "beta": 105.08}, "sites": [["Ca", "4e", 0, 0.1987, 0.25], ["Mn", "4e", 0, 0.5951, 0.25], ["Si", "8f", 0.2125, 0.092, 0.7619], ["O", "8f", 0.1206, 0.4067, 0.1548], ["O", "8f", 0.1367, 0.2434, 0.6703], ["O", "8f", 0.1519, 0.0191, 0.0012]], "relaxed_in": "r²SCAN+U (U = 1.7 eV on Mn)", "starting_structure": "a measured one from the Crystallography Open Database"}, "values": {"filled_shells": {"Mn 3d": {"electrons_per_atom": 5.2, "centre_eV": -2.09, "lower_mark_eV": -5.0, "upper_mark_eV": -0.1}, "Si 3p": {"electrons_per_atom": 0.9, "centre_eV": -6.16, "lower_mark_eV": -8.8, "upper_mark_eV": -3.3}, "O 2p": {"electrons_per_atom": 5.2, "centre_eV": -4.42, "lower_mark_eV": -7.5, "upper_mark_eV": -2.3}}, "shares_within_0.3_eV_of_the_valence_band_top_percent": {"Mn 3d": 60, "O 2p": 34, "Si 3p": 1, "the rest": 5}, "shares_within_0.3_eV_of_the_conduction_band_bottom_percent": {"Ca 3d": 3, "O 2p": 3, "Si 3p": 1, "the rest": 93}, "shares_of_the_highest_filled_state_percent": {"Mn 3d": 58, "O 2p": 37, "Si 3p": 1, "the rest": 4}, "shares_of_the_lowest_empty_state_percent": {"Ca 3d": 3, "O 2p": 1, "the rest": 96}}, "ground_state": {"method": "r²SCAN+U", "program": "our DFT code", "energy_above_hull_meV_per_atom": 0, "magnetic_order": "antiferromagnetic"}, "notes_on_the_results": {"notes": ["The rest of the states lies in shells that aren't named, such as most elements' outer s, or in no orbital, as between the atoms. At the conduction-band bottom it is so large that the named shells are a poor description. Most metals' empty p shells aren't projected on, so their neighbours' counts and shares take in part of that weight."]}, "run_times": {"this_property": ["Our DFT code, r²SCAN+U single point with density of states, 2 runs (20 atoms, 80 k-points, 891-point k-mesh for the density of states, spin-polarised): 82 s to 2.6 min each on 16 vCPUs (AMD EPYC).", "Of these, the runs added for the analysis of the shells used 22 vCPU-minutes.", "Of these, the runs added for the analysis of the band edges used 41 vCPU-minutes."]}}